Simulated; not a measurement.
{"material": "Fm-3m CaF₂(110) on Im-3m W(110)", "what": "A dielectric film's permittivity, and the inverse capacitance of its ideal interface, calculated in r²SCAN+rVV10", "check_against_measurements": "The interface capacitance from this method failed its check against measurements, so it is only an ideal, abrupt interface's and shouldn't be taken for a real device's. On six measured capacitors it did worse than guessing, being about 60 m²/F too low for two of amorphous Al₂O₃, for which sapphire stood in, and from 7 too low to 9 too high for the others. The permittivities were far better than guessing, but also missed the bars that were set beforehand: the static one through a few crystals with soft modes, and the electronic one narrowly.", "cell": {"method": "Both lattices are from r²SCAN+rVV10 in VASP, and the electrode is strained to fit the film. This is the pair's smallest fit, whose faces needn't be those that would grow. The learned potential PET-MAD, with D3's dispersion, relaxed 32 placings and chose the endings and how the two lie. r²SCAN+rVV10 in our DFT code then relaxed the stack to 0.01 eV/Å, within any symmetry that it nearly had, and with the electrode's last 3 Å held where that potential left it. The DFT runs have no spin. It wasn't searched for unstable modes, and nothing tests whether the two would react.", "film": {"bulk_lattice_lengths_A": [5.427, 5.427, 5.427], "atoms": 66, "thickness_between_outer_atoms_A": 19.6, "plane_at_the_interface_before_relaxing": "2 Ca and 4 F"}, "electrode": {"bulk_lattice_lengths_A": [3.159, 3.159, 3.159], "atoms": 30, "thickness_between_outer_atoms_A": 9.1, "plane_at_the_interface_before_relaxing": "6 W", "strain_in_the_plane": "−0.8% and −0.8%"}, "shortest_distance_across": "2.10 Å, from the electrode's W to the film's F"}, "definitions": "The permittivity is along the film's normal. For a film of thickness t, 1/C per area is t/(ε ε₀) plus this one interface's inverse capacitance, and a capacitor's other interface adds its own. t counts from where the film would begin if all its atoms had the density of its middle, and each Å by which that plane is moved into the film adds 11.29/ε m²/F. A negative value only means that the film acts thinner than t. The added oxide thickness is the same quantity in Å of SiO₂. The electrode's imperfect screening is included. A small part of that, the Fermi level's rise within its bands, was worked out from its levels outside the program. Here t counts from 1.59 Å above the electrode's highest atom. Our DFT code's own output counts t from the input's dielectric_boundary, midway between the two sides, and lacks that small part, so it prints another value.", "with_relaxed_ions": {"method": "r²SCAN+rVV10, on 5×4 k-points with 0.15 eV of Gaussian smearing. A charged sheet over the film draws in 3×10¹² electrons per cm², and the values come from a straight line through the potential's change in the film. The ions relax in its field, at 0 K, with the film free along its normal and in shear but clamped in its plane. Constant forces cancel those that the first relaxation left.", "program": "Our DFT code (PAW, 500 eV)", "known_error": "The permittivity was a median of 4% from measurements at room temperature, on 39 crystals, but four of the five measured above 30 came out 18 to 110% too high. The inverse capacitance failed its check, and in trials on about 40 stacks a thicker film, a tighter relaxation or an electrode's finer k-mesh moved it by up to 0.8 m²/F, but for one that then fell into another structure.", "warnings": ["Some of these results are doubtful; see the notes after them."], "errors_from_the_lines_bend_and_any_leak_alone": {"permittivity": 0.1, "inverse_capacitance_m2_per_F": 0.3}, "static_permittivity": 6.98, "inverse_interface_capacitance_m2_per_F": -1.2, "added_oxide_thickness_A": -0.4, "notes_on_the_results": {"warnings": ["The gate stack's results may be inaccurate because the permittivity varies by 1.5% near the middle of the film. Use a thicker film of one material."]}}, "with_frozen_ions": {"method": "r²SCAN+rVV10, on 5×4 k-points with 0.15 eV of Gaussian smearing. A charged sheet over the film draws in 3×10¹² electrons per cm², and the values come from a straight line through the potential's change in the film. The ions are frozen.", "program": "Our DFT code (PAW, 500 eV)", "known_error": "The permittivity was 5% too high on average, against 36 measured crystals. This inverse capacitance wasn't compared with measurements. A k-mesh twice as fine moved it by up to 0.3 m²/F on ten electrodes. VASP repeated it within 0.5 on five of the six stacks that had a value in both codes.", "errors_from_the_lines_bend_and_any_leak_alone": {"permittivity": 0.001, "inverse_capacitance_m2_per_F": 0.04}, "electronic_permittivity": 2.21, "inverse_interface_capacitance_m2_per_F": 0.8, "added_oxide_thickness_A": 0.3}, "bulk_crystal": {"method": "The dielectric response of the film's bulk crystal in r²SCAN+rVV10, along the film's normal, at 0 K and in a fixed cell", "program": "our DFT code", "known_error": "Against measurements, the electronic value was 5% too high on average (41 crystals). The static one was a median of 5% off (43), but up to 60% too high where a mode is soft, and over three times too high in rutile.", "pressure_at_this_lattice_GPa": -0.5, "static_permittivity": 7.05, "electronic_permittivity": 2.2}, "structure": {"about": "As relaxed above. The first 66 atoms are the film's.", "cell_in_the_plane_A": [[0.0, 5.427], [-7.675, 0.0]], "symbols": "Ca F F Ca F F Ca F F Ca F F Ca F F Ca F F Ca F F Ca F F Ca F F Ca F F Ca F F Ca F F Ca F F Ca F F Ca F F Ca F F Ca F F Ca F F Ca F F Ca F F Ca F F Ca F F W W W W W W W W W W W W W W W W W W W W W W W W W W W W W W", "positions_A": "-3.84 5.42 36.63; -1.92 1.28 36.79; -1.92 4.13 36.79; -1.92 2.71 34.95; -3.84 4.06 34.85; -3.84 1.36 34.85; -3.84 5.42 32.93; -1.92 1.35 32.97; -1.92 4.06 32.97; -1.92 2.71 31.06; -3.84 4.06 31.04; -3.84 1.35 31.04; -3.84 -0.01 29.13; -1.92 1.35 29.13; -1.92 4.06 29.14; -1.92 2.71 27.22; -3.83 4.06 27.22; -3.84 1.35 27.22; -3.84 -0.01 25.31; -1.92 1.35 25.32; -1.92 4.06 25.30; -1.91 2.71 23.40; -3.87 4.06 23.41; -3.82 1.35 23.39; -3.84 -0.01 21.51; -1.89 1.33 21.43; -1.93 4.06 21.55; -1.95 2.64 19.56; -3.68 4.07 19.59; -3.92 1.37 19.65; -3.83 0.05 17.78; -1.96 1.26 17.79; -2.05 4.03 17.28; -7.67 5.42 36.63; -5.76 1.28 36.79; -5.76 4.13 36.79; -5.76 2.71 34.95; -7.67 4.06 34.85; -7.67 1.36 34.85; -7.67 5.42 32.93; -5.76 1.35 32.97; -5.76 4.06 32.97; -5.76 2.71 31.06; -7.67 4.06 31.04; -7.68 1.35 31.04; 0.00 -0.01 29.13; -5.76 1.35 29.14; -5.76 4.06 29.13; -5.76 2.71 27.22; -0.01 4.06 27.22; -7.67 1.35 27.22; -7.67 -0.01 25.30; -5.75 1.35 25.30; -5.76 4.06 25.32; -5.76 2.70 23.39; -7.64 4.07 23.39; -0.02 1.35 23.40; -7.66 0.00 21.47; -5.78 1.37 21.50; -5.76 4.08 21.42; -5.71 2.81 19.51; -0.21 4.04 19.58; -7.54 1.39 19.47; -0.19 5.35 17.74; -4.77 2.14 17.21; -5.82 4.73 18.29; -7.26 3.10 6.00; -0.87 2.19 8.17; -7.27 3.10 10.42; -0.88 2.21 12.68; -7.26 3.11 14.82; -2.15 4.00 6.00; -3.43 3.10 8.17; -2.15 4.01 10.43; -3.43 3.10 12.69; -2.15 4.02 15.02; -4.70 4.91 6.00; -5.99 4.00 8.17; -4.70 4.91 10.42; -5.97 3.97 12.66; -4.73 4.87 14.78; -7.26 0.38 6.00; -0.87 4.91 8.17; -7.27 0.38 10.43; -0.88 4.91 12.67; -7.24 0.39 14.78; -2.15 1.29 6.00; -3.43 0.38 8.17; -2.15 1.29 10.43; -3.43 0.40 12.71; -2.12 1.31 14.86; -4.70 2.19 6.00; -5.99 1.29 8.17; -4.70 2.19 10.42; -5.98 1.29 12.65; -4.73 2.17 15.11"}, "run_times": ["structure search with the learned potential PET-MAD and D3 (96 atoms): 138 s on 16 vCPUs (Intel Xeon).", "r²SCAN+rVV10 relaxation of the stack in our DFT code (96 atoms): 364 s on 16 vCPUs (AMD EPYC).", "r²SCAN+rVV10 gating of the stack with frozen ions in our DFT code (96 atoms): 595 s on 16 vCPUs (AMD EPYC).", "r²SCAN+rVV10 gating of the stack with relaxed ions in our DFT code (96 atoms): 1,647 s on 32 vCPUs (AMD EPYC).", "r²SCAN+rVV10 dielectric response of the bulk crystal in our DFT code (3 atoms): 15 s on 16 vCPUs (AMD EPYC)."]}